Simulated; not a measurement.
{"pair": "V–Ba", "atomic_numbers": [23, 56], "series": ["Short-range repulsion between V and another atom", "Short-range repulsion between Ba and another atom"], "about": "The energy of two neutral atoms as they're pushed together, over that of the separate atoms in the same method. It sets how an ion scatters and slows in plasma etching, sputtering and implantation. Each value is that of the lowest electronic state found with the nuclei at rest. A real collision can be too fast to stay in that state, and can eject electrons, and in a solid the neighbours change the last few eV.", "method": "All-electron calculations in PySCF, spin-unrestricted, with scalar relativity (spin-free X2C), Gaussian nuclei, density fitting and no spin–orbit coupling. The basis is Dyall's uncontracted all-electron triple-zeta one, to which we added even-tempered diffuse functions, and d and f functions in its gaps. It has no counterpoise correction. Of the functionals, r²SCAN is the main one, and only ωB97M-V has a term for dispersion.", "search": "At each distance r²SCAN searched the spins and the numbers of filled σ, π, δ and φ orbitals, in the like double-zeta basis, with real orbitals and the symmetry C2v. It moved one electron at a time, tried the neighbouring distances' configurations and orbitals, and tried opposite spins on the two atoms. The other methods ranked up to twelve of its configurations within 2 eV of its lowest, in that basis. Its own lowest few and each of theirs were then run in the triple-zeta basis, where each method gives its lowest. They all start from r²SCAN's orbitals, so they can miss a state that it puts higher or lacks, as where Hartree–Fock would part the two spins further, or slide into another of the same symmetry. No solution's stability was tested, so one may be a saddle point, and too high. For each free atom, up to eight within 2 eV were run in every method. A d-block atom was also run from every high-spin filling of its s and d orbitals, and of their hybrids. Under about 100 eV, Hartree–Fock then made a like search of its own for the pair, and gives the lower of its two results. MP2 and CCSD(T) weren't run on that search's states.", "correlated_methods": "CCSD(T) is unrestricted MP2 in the triple-zeta basis, plus the difference between CCSD(T) and MP2 in the double-zeta one, without its highest empty orbitals. For the pair it's the lowest over the configurations that are lowest in r²SCAN, ωB97M-V or MP2. A run with an amplitude over 0.6 has broken down, and isn't counted, for the pair or for an atom. CCSD(T) also needs the same Hartree–Fock determinant in both bases. So under 100 eV it isn't given where a jump in the difference between their MP2 correlation energies suggests otherwise, as at about 0.2% of points. MP2 and CCSD(T) correlate the outer 33 of the 79 electrons, and are given only at distances where a gap still lies between those and the rest. In MP2 tests of four heavy pairs that freeze shallow shells, that raised the repulsion by up to 4% at 20 to 110 eV, and by up to 16% at a few eV.", "formulas": "ZBL, Kr–C and Molière aren't calculations of this pair. They're the general screened Coulomb formulas that simulators of sputtering and implantation use, with the last two on Firsov's screening length, as in SDTrimSP's manual (Mutzke et al., report IPP 2019-02).", "numerical_checks": "A sample of 89 pairs was searched again, about twice as widely. Atoms with open d shells are the hardest to search, and there is one such atom in 39 of those pairs, and two in 14. Of the sample's 1845 distances, the second search was over 0.05 eV lower at 5 (at worst by 0.08 eV, for Mg–La at 2.2 Å, or 4% of its energy of 2.11 eV), and the first at 4 (at worst by 0.12 eV, for Br–Zr at 2 Å, or 7.1% of its energy of -1.67 eV). At 24 test geometries of 12 pairs, a much finer grid, exact integrals on the same density, and dropping fewer nearly dependent functions each moved r²SCAN's repulsion by at most 0.004 eV, and at most 0.7%.", "lab_check": "This sort of pair hasn't been checked against measurements, which we have only for pairs of noble gases. Pairs of noble gases missed our check against 26 curves of 14 pairs, which were fitted to the scattering of fast beams between 1954 and 1974, and mostly come from one review (Leonas, Sov. Phys. Usp. 15, 266 (1973)). At the middles of those curves, from 0.4 to 78 eV, r²SCAN's closest approach is off by a mean 5.4% (the mark was 5%, the signed mean is +3.7% and the worst 13%), CCSD(T)'s by 5.4% and the ZBL formula's by 9.7%. In its changes between pairs, of a mean 0.61 Å, r²SCAN is off by 21% (the mark was a third), with the right sign in 219 of the 222 over 0.1 Å.", "doubts": ["CCSD(T) puts the free V atom's configuration that is lowest in r²SCAN 0.3 eV over another. So the two methods' curves end in unlike atoms, and r²SCAN's last few eV are less sure, as are the formulas' errors against them.", "Some of these results are doubtful; see the notes after them."], "free_atoms_in_r²SCAN": {"V": {"spin": 5, "highest_filled_level_eV": -2.8, "spin_in_other_methods": {"ωB97M-V": 3, "Hartree–Fock": 3, "CCSD(T)": 3}}, "Ba": {"spin": 0, "highest_filled_level_eV": -3.21}}, "energies_eV": [{"distance_Å": 0.3, "r²SCAN": 8043.7, "LDA": 8022.1, "PBE0": 8040.0, "ωB97M-V": 8044.6, "Hartree–Fock": 8059.5, "ZBL": 8265.7, "Kr–C": 7950.6, "Molière": 8352.7}, {"distance_Å": 0.35, "r²SCAN": 5438.4, "LDA": 5418.9, "PBE0": 5435.7, "ωB97M-V": 5439.9, "Hartree–Fock": 5455.8, "ZBL": 5563.7, "Kr–C": 5354.8, "Molière": 5873.0}, {"distance_Å": 0.4, "r²SCAN": 3837.5, "LDA": 3820.8, "PBE0": 3835.9, "ωB97M-V": 3839.9, "Hartree–Fock": 3855.2, "MP2": 3847.3, "CCSD(T)": 3848.9, "ZBL": 3874.5, "Kr–C": 3722.1, "Molière": 4260.8}, {"distance_Å": 0.45, "r²SCAN": 2774.8, "LDA": 2759.8, "PBE0": 2773.3, "ωB97M-V": 2776.7, "Hartree–Fock": 2792.0, "MP2": 2782.6, "CCSD(T)": 2784.5, "ZBL": 2772.7, "Kr–C": 2653.8, "Molière": 3161.2}, {"distance_Å": 0.5, "r²SCAN": 2007.5, "LDA": 1995.0, "PBE0": 2006.3, "ωB97M-V": 2009.4, "Hartree–Fock": 2022.7, "MP2": 2014.2, "CCSD(T)": 2015.9, "ZBL": 2028.8, "Kr–C": 1932.5, "Molière": 2384.4}, {"distance_Å": 0.6, "r²SCAN": 1086.1, "LDA": 1077.1, "PBE0": 1085.9, "ωB97M-V": 1088.2, "Hartree–Fock": 1099.7, "MP2": 1091.2, "CCSD(T)": 1093.2, "ZBL": 1144.4, "Kr–C": 1078.2, "Molière": 1404.7}, {"distance_Å": 0.7, "r²SCAN": 636.5, "LDA": 629.4, "PBE0": 637.1, "ωB97M-V": 639.0, "Hartree–Fock": 650.7, "MP2": 640.7, "CCSD(T)": 643.3, "ZBL": 680.2, "Kr–C": 634.0, "Molière": 854.4}, {"distance_Å": 0.8, "r²SCAN": 399.5, "LDA": 393.6, "PBE0": 400.5, "ωB97M-V": 402.0, "Hartree–Fock": 414.1, "MP2": 402.4, "CCSD(T)": 405.7, "ZBL": 420.3, "Kr–C": 387.6, "Molière": 531.3}, {"distance_Å": 0.9, "r²SCAN": 258.6, "LDA": 253.3, "PBE0": 259.8, "ωB97M-V": 261.0, "Hartree–Fock": 273.4, "MP2": 261.0, "CCSD(T)": 264.2, "ZBL": 267.7, "Kr–C": 243.9, "Molière": 335.8}, {"distance_Å": 1.0, "r²SCAN": 165.9, "LDA": 161.3, "PBE0": 166.9, "ωB97M-V": 167.8, "Hartree–Fock": 179.3, "MP2": 166.8, "CCSD(T)": 169.9, "ZBL": 174.8, "Kr–C": 156.9, "Molière": 214.9}, {"distance_Å": 1.1, "r²SCAN": 107.4, "LDA": 103.7, "PBE0": 108.3, "ωB97M-V": 108.9, "Hartree–Fock": 118.4, "MP2": 108.4, "CCSD(T)": 110.7, "ZBL": 116.7, "Kr–C": 102.6, "Molière": 138.9}, {"distance_Å": 1.2, "r²SCAN": 71.33, "LDA": 68.29, "PBE0": 72.02, "ωB97M-V": 72.6, "Hartree–Fock": 80.57, "MP2": 72.0, "CCSD(T)": 74.06, "ZBL": 79.34, "Kr–C": 67.95, "Molière": 90.57}, {"distance_Å": 1.3, "r²SCAN": 47.25, "LDA": 44.35, "PBE0": 47.83, "ωB97M-V": 48.39, "Hartree–Fock": 55.63, "MP2": 47.12, "CCSD(T)": 49.42, "ZBL": 54.89, "Kr–C": 45.46, "Molière": 59.46}, {"distance_Å": 1.4, "r²SCAN": 31.02, "LDA": 28.38, "PBE0": 31.53, "ωB97M-V": 32.02, "Hartree–Fock": 38.41, "MP2": 31.21, "CCSD(T)": 33.18, "ZBL": 38.58, "Kr–C": 30.65, "Molière": 39.26}, {"distance_Å": 1.5, "r²SCAN": 20.23, "LDA": 17.84, "PBE0": 20.72, "ωB97M-V": 21.18, "Hartree–Fock": 26.95, "MP2": 20.43, "CCSD(T)": 22.02, "ZBL": 27.52, "Kr–C": 20.81, "Molière": 26.06}, {"distance_Å": 1.6, "r²SCAN": 13.01, "LDA": 10.84, "PBE0": 13.5, "ωB97M-V": 13.93, "Hartree–Fock": 19.13, "MP2": 13.16, "CCSD(T)": 14.55, "ZBL": 19.88, "Kr–C": 14.2, "Molière": 17.38}, {"distance_Å": 1.8, "r²SCAN": 4.849, "LDA": 3.257, "PBE0": 5.423, "ωB97M-V": 5.885, "Hartree–Fock": 9.802, "MP2": 4.991, "CCSD(T)": 6.159, "ZBL": 10.76, "Kr–C": 6.696, "Molière": 7.813}, {"distance_Å": 2.0, "r²SCAN": 1.159, "LDA": 0.038, "PBE0": 1.769, "ωB97M-V": 2.257, "Hartree–Fock": 5.378, "MP2": 1.61, "CCSD(T)": 2.403, "ZBL": 6.051, "Kr–C": 3.202, "Molière": 3.556}, {"distance_Å": 2.2, "r²SCAN": -0.38, "LDA": -1.287, "PBE0": 0.222, "ωB97M-V": 0.688, "Hartree–Fock": 3.27, "MP2": 0.773, "CCSD(T)": 0.79, "ZBL": 3.512, "Kr–C": 1.547, "Molière": 1.635}, {"distance_Å": 2.4, "r²SCAN": -1.019, "LDA": -1.787, "PBE0": -0.429, "ωB97M-V": 0.033, "Hartree–Fock": 2.113, "MP2": 0.494, "CCSD(T)": 0.152, "ZBL": 2.089, "Kr–C": 0.754, "Molière": 0.758}], "closest_approach": {"about": "The turning point of a head-on collision with that energy in the centre-of-mass frame, by interpolating each method's energies.", "values": [{"energy_eV": 1, "distance_Å": {"r²SCAN": 2.014, "LDA": 1.92, "PBE0": 2.079, "ωB97M-V": 2.148, "MP2": 2.119, "CCSD(T)": 2.162, "ZBL": 2.696, "Kr–C": 2.321, "Molière": 2.328}, "formulas'_errors_in_%_of_r²SCAN's_distance": {"ZBL": 33.8, "Kr–C": 15.2, "Molière": 15.6}, "of_the_methods_but_Hartree–Fock": {"spread_in_%_of_r²SCAN's_distance": 12.0, "against_ZBL": "all stop the atoms closer together"}}, {"energy_eV": 3, "distance_Å": {"r²SCAN": 1.88, "LDA": 1.811, "PBE0": 1.913, "ωB97M-V": 1.944, "Hartree–Fock": 2.238, "MP2": 1.887, "CCSD(T)": 1.955, "ZBL": 2.26, "Kr–C": 2.018, "Molière": 2.044}, "formulas'_errors_in_%_of_r²SCAN's_distance": {"ZBL": 20.2, "Kr–C": 7.3, "Molière": 8.7}, "of_the_methods_but_Hartree–Fock": {"spread_in_%_of_r²SCAN's_distance": 7.7, "against_ZBL": "all stop the atoms closer together"}}, {"energy_eV": 10, "distance_Å": {"r²SCAN": 1.657, "LDA": 1.615, "PBE0": 1.668, "ωB97M-V": 1.678, "Hartree–Fock": 1.794, "MP2": 1.659, "CCSD(T)": 1.689, "ZBL": 1.825, "Kr–C": 1.693, "Molière": 1.738}, "formulas'_errors_in_%_of_r²SCAN's_distance": {"ZBL": 10.1, "Kr–C": 2.2, "Molière": 4.9}, "of_the_methods_but_Hartree–Fock": {"spread_in_%_of_r²SCAN's_distance": 4.4, "against_ZBL": "all stop the atoms closer together"}}, {"energy_eV": 30, "distance_Å": {"r²SCAN": 1.408, "LDA": 1.388, "PBE0": 1.412, "ωB97M-V": 1.416, "Hartree–Fock": 1.469, "MP2": 1.409, "CCSD(T)": 1.425, "ZBL": 1.474, "Kr–C": 1.406, "Molière": 1.466}, "formulas'_errors_in_%_of_r²SCAN's_distance": {"ZBL": 4.7, "Kr–C": -0.2, "Molière": 4.1}, "of_the_methods_but_Hartree–Fock": {"spread_in_%_of_r²SCAN's_distance": 2.6, "against_ZBL": "all stop the atoms closer together"}}, {"energy_eV": 100, "distance_Å": {"r²SCAN": 1.117, "LDA": 1.109, "PBE0": 1.119, "ωB97M-V": 1.121, "Hartree–Fock": 1.143, "MP2": 1.12, "CCSD(T)": 1.125, "ZBL": 1.139, "Kr–C": 1.106, "Molière": 1.177}, "formulas'_errors_in_%_of_r²SCAN's_distance": {"ZBL": 2.0, "Kr–C": -1.0, "Molière": 5.3}, "of_the_methods_but_Hartree–Fock": {"spread_in_%_of_r²SCAN's_distance": 1.5, "against_ZBL": "all stop the atoms closer together"}}, {"energy_eV": 300, "distance_Å": {"r²SCAN": 0.866, "LDA": 0.861, "PBE0": 0.867, "ωB97M-V": 0.868, "Hartree–Fock": 0.878, "MP2": 0.868, "CCSD(T)": 0.87, "ZBL": 0.874, "Kr–C": 0.855, "Molière": 0.925}, "formulas'_errors_in_%_of_r²SCAN's_distance": {"ZBL": 1.0, "Kr–C": -1.3, "Molière": 6.8}, "of_the_methods_but_Hartree–Fock": {"spread_in_%_of_r²SCAN's_distance": 1.0, "against_ZBL": "all stop the atoms closer together"}}, {"energy_eV": 1000, "distance_Å": {"r²SCAN": 0.615, "LDA": 0.613, "PBE0": 0.615, "ωB97M-V": 0.615, "Hartree–Fock": 0.617, "MP2": 0.616, "CCSD(T)": 0.616, "ZBL": 0.625, "Kr–C": 0.614, "Molière": 0.668}, "formulas'_errors_in_%_of_r²SCAN's_distance": {"ZBL": 1.7, "Kr–C": -0.2, "Molière": 8.7}, "of_the_methods_but_Hartree–Fock": {"spread_in_%_of_r²SCAN's_distance": 0.5, "against_ZBL": "all stop the atoms closer together"}}, {"energy_eV": 3000, "distance_Å": {"r²SCAN": 0.4379, "LDA": 0.4371, "PBE0": 0.4378, "ωB97M-V": 0.438, "Hartree–Fock": 0.4388, "MP2": 0.4384, "CCSD(T)": 0.4385, "ZBL": 0.4379, "Kr–C": 0.4315, "Molière": 0.4591}, "formulas'_errors_in_%_of_r²SCAN's_distance": {"ZBL": 0.0, "Kr–C": -1.5, "Molière": 4.8}, "of_the_methods_but_Hartree–Fock": {"spread_in_%_of_r²SCAN's_distance": 0.3, "against_ZBL": "they disagree on the sign"}}]}, "momentum_transfer_cross_section": {"about": "The classical scattering integral of 1 − cos θ over the impact area, at that energy in the centre-of-mass frame, by our own quadrature. A calculated curve counts only where it's positive, so the pair's attraction is left out. The nuclear stopping is the energy that the moving atom loses to one at rest, integrated over the impact area, and so is that area times half its loss in a head-on collision. It's for the elements' mean masses, and leaves out electronic stopping.", "values": [{"energy_eV": 100, "area_Å²": {"r²SCAN": 4.58, "LDA": 4.5, "PBE0": 4.59, "ωB97M-V": 4.59, "MP2": 4.57, "CCSD(T)": 4.63, "ZBL": 4.76, "Kr–C": 4.46, "Molière": 4.97}, "formulas'_errors_in_%_of_r²SCAN's_area": {"ZBL": 4.1, "Kr–C": -2.6, "Molière": 8.7}, "nuclear_stopping": {"V on Ba": {"energy_in_the_laboratory_eV": 137, "eV_Å²": {"r²SCAN": 248.0, "ZBL": 258.0}}, "Ba on V": {"energy_in_the_laboratory_eV": 370, "eV_Å²": {"r²SCAN": 667.0, "ZBL": 695.0}}}}, {"energy_eV": 300, "area_Å²": {"r²SCAN": 2.83, "LDA": 2.8, "PBE0": 2.84, "ωB97M-V": 2.84, "MP2": 2.84, "CCSD(T)": 2.86, "ZBL": 2.88, "Kr–C": 2.74, "Molière": 3.18}, "formulas'_errors_in_%_of_r²SCAN's_area": {"ZBL": 1.6, "Kr–C": -3.0, "Molière": 12.2}, "nuclear_stopping": {"V on Ba": {"energy_in_the_laboratory_eV": 411, "eV_Å²": {"r²SCAN": 459.0, "ZBL": 467.0}}, "Ba on V": {"energy_in_the_laboratory_eV": 1109, "eV_Å²": {"r²SCAN": 1240.0, "ZBL": 1260.0}}}}, {"energy_eV": 1000, "area_Å²": {"r²SCAN": 1.48, "LDA": 1.48, "PBE0": 1.48, "ωB97M-V": 1.49, "MP2": 1.49, "CCSD(T)": 1.49, "ZBL": 1.53, "Kr–C": 1.47, "Molière": 1.75}, "formulas'_errors_in_%_of_r²SCAN's_area": {"ZBL": 3.0, "Kr–C": -0.9, "Molière": 17.6}, "nuclear_stopping": {"V on Ba": {"energy_in_the_laboratory_eV": 1371, "eV_Å²": {"r²SCAN": 803.0, "ZBL": 827.0}}, "Ba on V": {"energy_in_the_laboratory_eV": 3696, "eV_Å²": {"r²SCAN": 2170.0, "ZBL": 2230.0}}}}, {"energy_eV": 3000, "area_Å²": {"r²SCAN": 0.774, "LDA": 0.772, "PBE0": 0.774, "ωB97M-V": 0.775, "MP2": 0.776, "CCSD(T)": 0.776, "ZBL": 0.784, "Kr–C": 0.759, "Molière": 0.884}, "formulas'_errors_in_%_of_r²SCAN's_area": {"ZBL": 1.2, "Kr–C": -1.9, "Molière": 14.2}, "nuclear_stopping": {"V on Ba": {"energy_in_the_laboratory_eV": 4113, "eV_Å²": {"r²SCAN": 1260.0, "ZBL": 1270.0}}, "Ba on V": {"energy_in_the_laboratory_eV": 11087, "eV_Å²": {"r²SCAN": 3390.0, "ZBL": 3430.0}}}}]}, "electronic_states": {"about": "In r²SCAN. The screening is the energy as a share of the bare nuclei's repulsion. The spin is the excess of electrons with one spin over those with the other, or 2S. Where S² is well over S(S + 1), the determinant mixes several spin states, and its spin needn't be the true ground state's. Other methods' spins are given where their lowest configuration's differs. A dipole is positive if the second atom's end is. The next configuration's energy is over the lowest's, and is given only where one that was run lies within 1 eV. It has to differ in its numbers of σ, π, δ or φ electrons, or of doubly filled orbitals.", "values": [{"distance_Å": 0.3, "screening": 0.13, "electrons": "31 σ, 32 π, 12 δ, 4 φ", "spin": 1, "S²": 0.76, "highest_filled_level_eV": -4.44, "dipole_D": 0.86, "starts_tried": 9}, {"distance_Å": 0.35, "screening": 0.103, "electrons": "31 σ, 32 π, 12 δ, 4 φ", "spin": 1, "S²": 0.75, "highest_filled_level_eV": -5.72, "dipole_D": -0.42, "starts_tried": 18}, {"distance_Å": 0.4, "screening": 0.0828, "electrons": "31 σ, 34 π, 12 δ, 2 φ", "spin": 5, "S²": 8.76, "highest_filled_level_eV": -4.88, "dipole_D": -2.07, "starts_tried": 25}, {"distance_Å": 0.45, "screening": 0.0673, "electrons": "31 σ, 36 π, 12 δ", "spin": 1, "S²": 0.77, "highest_filled_level_eV": -4.32, "dipole_D": -1.52, "starts_tried": 18}, {"distance_Å": 0.5, "screening": 0.0541, "electrons": "31 σ, 36 π, 12 δ", "spin": 1, "S²": 0.76, "highest_filled_level_eV": -4.38, "dipole_D": -1.77, "starts_tried": 15}, {"distance_Å": 0.6, "screening": 0.0351, "electrons": "31 σ, 36 π, 12 δ", "spin": 1, "S²": 0.75, "highest_filled_level_eV": -4.39, "dipole_D": -2.05, "starts_tried": 7}, {"distance_Å": 0.7, "screening": 0.024, "electrons": "31 σ, 36 π, 12 δ", "spin": 1, "S²": 0.75, "highest_filled_level_eV": -3.78, "dipole_D": -0.34, "starts_tried": 6}, {"distance_Å": 0.8, "screening": 0.0172, "electrons": "31 σ, 36 π, 12 δ", "spin": 1, "S²": 0.76, "highest_filled_level_eV": -3.38, "dipole_D": 1.52, "starts_tried": 8}, {"distance_Å": 0.9, "screening": 0.0125, "electrons": "31 σ, 36 π, 12 δ", "spin": 1, "S²": 0.76, "highest_filled_level_eV": -3.55, "dipole_D": 2.31, "starts_tried": 9}, {"distance_Å": 1.0, "screening": 0.00894, "electrons": "32 σ, 35 π, 12 δ", "spin": 1, "S²": 0.76, "highest_filled_level_eV": -4.15, "dipole_D": 2.22, "next_configuration_eV": 0.38, "starts_tried": 15}, {"distance_Å": 1.1, "screening": 0.00637, "electrons": "32 σ, 36 π, 11 δ", "spin": 1, "S²": 0.76, "highest_filled_level_eV": -4.14, "dipole_D": 2.33, "next_configuration_eV": 0.36, "starts_tried": 22}, {"distance_Å": 1.2, "screening": 0.00462, "electrons": "33 σ, 35 π, 11 δ", "spin": 3, "S²": 3.76, "highest_filled_level_eV": -3.52, "dipole_D": 0.76, "next_configuration_eV": 0.0, "starts_tried": 22}, {"distance_Å": 1.3, "screening": 0.00331, "electrons": "34 σ, 35 π, 10 δ", "spin": 3, "S²": 3.76, "highest_filled_level_eV": -3.03, "dipole_D": 0.39, "spin_in_other_methods": {"Hartree–Fock": 5}, "next_configuration_eV": 0.03, "starts_tried": 24}, {"distance_Å": 1.4, "screening": 0.00234, "electrons": "34 σ, 35 π, 10 δ", "spin": 3, "S²": 3.77, "highest_filled_level_eV": -2.65, "dipole_D": 0.57, "spin_in_other_methods": {"Hartree–Fock": 5, "MP2": 1}, "next_configuration_eV": 0.24, "starts_tried": 26}, {"distance_Å": 1.5, "screening": 0.00164, "electrons": "34 σ, 35 π, 10 δ", "spin": 3, "S²": 3.78, "highest_filled_level_eV": -2.44, "dipole_D": 0.64, "spin_in_other_methods": {"Hartree–Fock": 5}, "next_configuration_eV": 0.53, "starts_tried": 16}, {"distance_Å": 1.6, "screening": 0.00112, "electrons": "34 σ, 35 π, 10 δ", "spin": 3, "S²": 3.79, "highest_filled_level_eV": -2.31, "dipole_D": 0.8, "spin_in_other_methods": {"Hartree–Fock": 5}, "next_configuration_eV": 0.32, "starts_tried": 23}, {"distance_Å": 1.8, "screening": 0.000471, "electrons": "35 σ, 34 π, 10 δ", "spin": 5, "S²": 8.79, "highest_filled_level_eV": -2.77, "dipole_D": 4.84, "spin_in_other_methods": {"LDA": 3, "ωB97M-V": 1, "MP2": 1, "CCSD(T)": 1}, "next_configuration_eV": 0.19, "starts_tried": 20}, {"distance_Å": 2.0, "screening": 0.000125, "electrons": "35 σ, 34 π, 10 δ", "spin": 5, "S²": 8.87, "highest_filled_level_eV": -3.19, "dipole_D": 4.69, "spin_in_other_methods": {"MP2": 1}, "next_configuration_eV": 0.58, "starts_tried": 16}, {"distance_Å": 2.2, "screening": -4.51e-05, "electrons": "35 σ, 34 π, 10 δ", "spin": 5, "S²": 9.01, "highest_filled_level_eV": -2.99, "dipole_D": 3.97, "next_configuration_eV": 0.52, "starts_tried": 17}, {"distance_Å": 2.4, "screening": -0.000132, "electrons": "35 σ, 34 π, 10 δ", "spin": 5, "S²": 9.15, "highest_filled_level_eV": -2.94, "dipole_D": 2.6, "next_configuration_eV": 0.31, "starts_tried": 21}]}, "convergence_with_the_basis": [{"distance_Å": 0.45, "r²SCAN_eV": {"double_zeta": 2823.8, "triple_zeta": 2774.8, "quadruple_zeta": 2764.2}, "triple_over_quadruple_in_%": 0.4}, {"distance_Å": 0.9, "r²SCAN_eV": {"double_zeta": 267.7, "triple_zeta": 258.6, "quadruple_zeta": 257.5}, "triple_over_quadruple_in_%": 0.4}, {"distance_Å": 1.4, "r²SCAN_eV": {"double_zeta": 31.79, "triple_zeta": 31.02, "quadruple_zeta": 30.88}, "triple_over_quadruple_in_%": 0.4}, {"distance_Å": 1.8, "r²SCAN_eV": {"double_zeta": 5.002, "triple_zeta": 4.849, "quadruple_zeta": 4.799}, "triple_over_quadruple_in_%": 1.0}], "against_VASP": {"about": "How close VASP's PAW files can come. These are other runs than those above: r²SCAN without spin and with Fermi smearing of 0.3 eV, for the pair and its atoms, so that both codes treat spin and occupations alike. The values are free energies. VASP had its PBE-made files, a cubic box of 11 Å and the stated cutoff. Its error is against PySCF with all electrons, and includes those of its frozen cores, its overlapping spheres, its cutoff and its box, and that of PySCF's basis. The box's reached 3.5% in tests with Cs, at 3 eV. VASP's error is given as a percentage only where the all-electron repulsion is over 3 eV. A null is a run that didn't converge or finish, as VASP's may not where its spheres overlap far.", "values": [{"distance_Å": 1.0, "all_electrons_eV": 163.4, "VASP_eV": {"V and Ba_sv at 400 eV": 139.3, "V_pv and Ba_sv at 400 eV": 202.5, "V_sv_GW and Ba_sv_GW at 900 eV": 176.1}, "error_in_%": {"V and Ba_sv at 400 eV": -14.7, "V_pv and Ba_sv at 400 eV": 23.9, "V_sv_GW and Ba_sv_GW at 900 eV": 7.8}}, {"distance_Å": 1.1, "all_electrons_eV": 105.0, "VASP_eV": {"V and Ba_sv at 400 eV": 102.1, "V_pv and Ba_sv at 400 eV": 140.7, "V_sv_GW and Ba_sv_GW at 900 eV": 112.9}, "error_in_%": {"V and Ba_sv at 400 eV": -2.7, "V_pv and Ba_sv at 400 eV": 34.0, "V_sv_GW and Ba_sv_GW at 900 eV": 7.5}}, {"distance_Å": 1.2, "all_electrons_eV": 69.49, "VASP_eV": {"V and Ba_sv at 400 eV": 74.89, "V_pv and Ba_sv at 400 eV": 97.33, "V_sv_GW and Ba_sv_GW at 900 eV": 73.13}, "error_in_%": {"V and Ba_sv at 400 eV": 7.8, "V_pv and Ba_sv at 400 eV": 40.1, "V_sv_GW and Ba_sv_GW at 900 eV": 5.2}}, {"distance_Å": 1.3, "all_electrons_eV": 45.33, "VASP_eV": {"V and Ba_sv at 400 eV": 54.11, "V_pv and Ba_sv at 400 eV": 65.93, "V_sv_GW and Ba_sv_GW at 900 eV": 46.73}, "error_in_%": {"V and Ba_sv at 400 eV": 19.4, "V_pv and Ba_sv at 400 eV": 45.4, "V_sv_GW and Ba_sv_GW at 900 eV": 3.1}}, {"distance_Å": 1.4, "all_electrons_eV": 29.05, "VASP_eV": {"V and Ba_sv at 400 eV": 37.86, "V_pv and Ba_sv at 400 eV": 43.26, "V_sv_GW and Ba_sv_GW at 900 eV": 29.55}, "error_in_%": {"V and Ba_sv at 400 eV": 30.3, "V_pv and Ba_sv at 400 eV": 48.9, "V_sv_GW and Ba_sv_GW at 900 eV": 1.7}}, {"distance_Å": 1.5, "all_electrons_eV": 18.18, "VASP_eV": {"V and Ba_sv at 400 eV": 25.38, "V_pv and Ba_sv at 400 eV": 27.38, "V_sv_GW and Ba_sv_GW at 900 eV": 18.37}, "error_in_%": {"V and Ba_sv at 400 eV": 39.6, "V_pv and Ba_sv at 400 eV": 50.6, "V_sv_GW and Ba_sv_GW at 900 eV": 1.0}}, {"distance_Å": 1.6, "all_electrons_eV": 10.89, "VASP_eV": {"V and Ba_sv at 400 eV": 16.21, "V_pv and Ba_sv at 400 eV": 16.67, "V_sv_GW and Ba_sv_GW at 900 eV": 10.97}, "error_in_%": {"V and Ba_sv at 400 eV": 48.8, "V_pv and Ba_sv at 400 eV": 53.1, "V_sv_GW and Ba_sv_GW at 900 eV": 0.8}}, {"distance_Å": 1.8, "all_electrons_eV": 2.827, "VASP_eV": {"V and Ba_sv at 400 eV": 5.39, "V_pv and Ba_sv at 400 eV": 5.229, "V_sv_GW and Ba_sv_GW at 900 eV": 2.865}}, {"distance_Å": 2.0, "all_electrons_eV": -0.429, "VASP_eV": {"V and Ba_sv at 400 eV": 0.765, "V_pv and Ba_sv at 400 eV": 0.702, "V_sv_GW and Ba_sv_GW at 900 eV": -0.396}}, {"distance_Å": 2.2, "all_electrons_eV": -1.505, "VASP_eV": {"V and Ba_sv at 400 eV": -0.938, "V_pv and Ba_sv at 400 eV": -0.938, "V_sv_GW and Ba_sv_GW at 900 eV": -1.474}}]}, "notes_on_the_results": {"doubts": ["At 0.9, 1.4, 1.5, 1.6, 2, 2.2, 2.4 Å a coupled-cluster amplitude is over 0.25, so one determinant describes the pair poorly, and MP2 and CCSD(T) are less sure there."]}, "run_times": ["a free atom's levels in PySCF, in r²SCAN and then Hartree–Fock, to choose its frozen core, 2 runs (1 atoms): 5 to 6 s each on 16 vCPUs (AMD EPYC).", "all-electron runs of a free atom in PySCF: a search of its configurations in r²SCAN, and then LDA, PBE0, ωB97M-V, Hartree–Fock, MP2 and CCSD(T), 2 runs (1 atoms): 74 to 179 s each on 16 vCPUs (AMD EPYC, Intel Xeon).", "all-electron runs of the pair at each distance in PySCF: a search of its configurations in r²SCAN, and then LDA, PBE0, ωB97M-V, Hartree–Fock, MP2 and CCSD(T) (2 atoms): 7,601 s on 32 vCPUs (AMD EPYC).", "a search of the pair's configurations, in all-electron Hartree–Fock in PySCF (2 atoms): 5,505 s on 16 vCPUs (AMD EPYC).", "all-electron runs of a free atom in PySCF, from each high-spin filling of its s and d orbitals: r²SCAN, LDA, PBE0, ωB97M-V, Hartree–Fock, MP2 and CCSD(T) (1 atoms): 87 s on 16 vCPUs (Intel Xeon).", "all-electron r²SCAN single points without spin in PySCF, of the pair and its atoms (2 atoms): 190 s on 16 vCPUs (AMD EPYC)."]}